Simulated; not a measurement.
{"formula": "Ba4RhAgZn2", "space_group": "P-6m2", "property": "orbital make-up of the electronic states", "method": {"name": "r²SCAN+rVV10, with Löwdin's projections of the states", "program": "our DFT code", "known_error": "In our tests on 61 crystals, our DFT code and VASP agreed within 0.05 eV on a centre and 1 point on a share nine times in ten, but another choice of orbitals often changes a share by 10 to 60% of itself, and typically moves a centre by 0.1 eV, or by 0.3 for an early metal's d and 0.7 for a metal's p."}, "notes": ["Our DFT code projects the states on free atoms' orbitals, made orthogonal by Löwdin's method, and our own script averages over energy, so counts and shares are approximate.", "A shell's centre is the mean energy of the middle 80% of its filled states, over all its element's atoms, and its marks are the means around their 10% and 90% points. Its count includes its share of the bonds, so a formally empty shell has one too.", "In our tests against measurement (in arXiv:1505.05245 and arXiv:2007.11150), r²SCAN put the d states of Zn and Cd 1.6 to 3.2 eV too high.", "Energies are from the Fermi level, and states are counted down to −12 eV, or −17 for Ba 5p and Zn 3d. A shell may have gaps between its marks, so its centre is a mean and needn't be a level. Weight in a distant band can pull a mark far out, and the centre too.", "Densities of states are of both spins, and are converged to about 5%, except beside narrow peaks and in dips. Those at the Fermi level are averaged over about 0.1 eV, so beside a steep edge they take in its tail.", "The rest of the states lies in shells that aren't named, such as most elements' outer s, or in no orbital, as between the atoms. Most metals' empty p shells aren't projected on, so their neighbours' counts and shares take in part of that weight.", "The empty d shell of Ba is projected on for the shares, and not for the counts.", "The d shell of Ba is wide enough to take in part of the neighbours' states, so its weight at the Fermi level can be too high.", "These states are calculated without spin–orbit coupling, which would split Ba 5p."], "structure": {"cell": {"a": 4.534, "c": 16.984}, "sites": [["Ba", "2g", 0, 0, 0.3693], ["Ba", "2h", "1/3", "2/3", 0.1206], ["Rh", "1e", "2/3", "1/3", 0], ["Ag", "1f", "2/3", "1/3", 0.5], ["Zn", "1a", 0, 0, 0], ["Zn", "1d", "1/3", "2/3", 0.5]], "relaxed_in": "r²SCAN+rVV10", "starting_structure": "a calculated one from the Open Quantum Materials Database"}, "values": {"filled_shells": {"Ba 5p": {"electrons_per_atom": 6.0, "centre_eV": -14.35, "lower_mark_eV": -14.6, "upper_mark_eV": -14.1}, "Rh 4d": {"electrons_per_atom": 9.0, "centre_eV": -1.88, "lower_mark_eV": -2.7, "upper_mark_eV": -1.3}, "Ag 4d": {"electrons_per_atom": 9.9, "centre_eV": -5.33, "lower_mark_eV": -6.1, "upper_mark_eV": -4.9}, "Zn 3d": {"electrons_per_atom": 10.0, "centre_eV": -7.43, "lower_mark_eV": -7.6, "upper_mark_eV": -7.2}}, "states_at_the_fermi_level_per_eV_per_atom": 0.68, "mean_states_per_eV_per_atom_in_ranges_from_the_fermi_level": {"−1.5 to 0 eV": 0.54, "−0.3 to 0 eV": 0.5, "0 to 0.3 eV": 1.14, "0 to 1.5 eV": 1.18}, "shares_at_the_fermi_level_percent": {"Ba 5d": 62, "Rh 4d": 9, "Ag 4d": 1, "the rest": 29}, "states_at_the_fermi_level_per_eV_per_atom_of_its_element": {"Ba 5d": 0.84, "Rh 4d": 0.47, "Ag 4d": 0.029, "Zn 3d": 0.006}}, "ground_state": {"method": "r²SCAN+rVV10", "program": "our DFT code", "energy_above_hull_meV_per_atom": 21, "magnetic_order": "none"}, "notes_on_the_results": {"notes": ["Within 1.5 eV of the Fermi level the density of states, per eV and atom and averaged over about 0.1 eV, is highest (1.52) at +0.80 eV. Within 1.5 eV of the Fermi level it is lowest (0.22) at −1.30 eV."]}, "run_times": {"this_property": ["Our DFT code, r²SCAN+rVV10 single point with density of states, 2 runs (8 atoms, 243 k-points, 1,156-point k-mesh for the density of states): 32 to 37 s each on 16 vCPUs (AMD EPYC).", "Of these, the runs added for the analysis of the shells (methods run: r²SCAN+rVV10) used 9.9 vCPU-minutes.", "Of these, the runs added for the analysis of the Fermi level (methods run: r²SCAN+rVV10) used 8.5 vCPU-minutes.", "A calculation may also rest on runs that weren't added for it."]}}